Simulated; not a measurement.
{"formula": "ZnCr2O4", "space_group": "Fd-3m", "property": "the band gap in LAK, TASK, mTASK or HLE17, semilocal stand-ins for a hybrid", "method": {"name": "a meta-GGA made for gaps, starting from the crystal as relaxed in r²SCAN+U (U = 1 eV on Cr)", "program": "VASP 6.6.1", "settings": {"functional": "TASK"}, "run_in": "TASK", "in_general": "Each meta-GGA is self-consistent on the ground state's structure and magnetic order, without spin–orbit coupling. In our tests against measured gaps, mean errors for s–p semiconductors and wide-gap insulators were: TASK +0.1 and −0.5 eV, mTASK +0.4 and +0.5, LAK −0.2 and −2.4, HLE17 −0.3 and −1.7, and r²SCAN −0.6 and −2.5. All were low for oxides with empty d shells, and TASK averaged −0.7 in oxides and fluorides. VASP gives the levels, and our own scripts find the band edges. Any check in GPAW calls Libxc through a wrapper of our own for LAK and HLE17, and makes some of its PAW files afresh."}, "structure": {"origin_choice": 2, "cell": {"a": 8.33}, "sites": [["Zn", "8a", 0.125, 0.125, 0.125], ["Cr", "16d", 0.5, 0.5, 0.5], ["O", "32e", 0.2611, 0.2611, 0.2611]], "relaxed_in": "r²SCAN+U (U = 1 eV on Cr)", "starting_structure": "a measured one from the Crystallography Open Database"}, "values": {"band_gap_in_TASK_in_eV": 2.51, "excess_of_the_least_direct_gap_over_the_band_gap_in_TASK_in_eV": 0}, "notes_on_the_results": {"notes": ["Band gap in TASK, by VASP, on the structure and in the magnetic order that r²SCAN+U gave: 2.51 eV, direct. That is in the zone of the magnetic cell, which is twice as large as the crystal's primitive cell and folds its bands.", "Band gap in r²SCAN+U itself, by our DFT code in the ground state: 3.09 eV, direct.", "Moments within atomic spheres in TASK: Cr 2.55 μB (r²SCAN+U has 2.43)."]}, "run_times": {"this_calculation": ["VASP, TASK ground state and band-edge search, including its r²SCAN start (28 atoms, 36 k-points, spin-polarised): 81 min on 16 vCPUs (Intel Xeon)."]}}